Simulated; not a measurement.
{"formula": "NbCoSi", "space_group": "P4/nmm", "property": "plasma frequency and Fermi velocity", "method": {"name": "r²SCAN", "program": "The DFT code and BoltzTraP2 26.3.1", "known_error": "In our tests on 28 metals, its plasma frequencies missed the measured ones by 13% in the median and were mostly too high, most of all in the magnets Fe and FeSn, at 1.7 and 2.6 times the measured."}, "notes": ["BoltzTraP2 interpolated the bands from 581 irreducible k-points. The sums over the Fermi surface are at 300 K, without spin–orbit coupling. The plasma frequency is Drude's, unscreened. All electrons are taken to have one mean free path λ, which isn't calculated. Correlations that make electrons heavier are left out.", "The remaining notes are on the crystal's structure and ground state.", "r²SCAN puts the magnetic metals Cr, Fe and Co too low in energy beside many of their compounds, so one that has been made can seem unstable, most of all where that element is among its competing phases."], "caution": "The crystal's structure or ground state is in some doubt; see the notes after the results.", "structure": {"origin_choice": 2, "cell": {"a": 3.596, "c": 6.198}, "sites": [["Nb", "2c", 0.25, 0.25, 0.3411], ["Co", "2a", 0.75, 0.25, 0], ["Si", "2c", 0.25, 0.25, 0.7728]], "relaxed_in": "r²SCAN", "starting_structure": "a calculated one from the Alexandria database"}, "values": {"plasma_frequency_eV": 2.65, "rms_fermi_velocity_1e5_m_per_s": 3.01, "resistivity_times_mean_free_path_1e-16_ohm_m2": 22.3, "lowest_plasma_frequency_eV": 2.35, "highest_plasma_frequency_eV": 2.79, "resistivity_times_mean_free_path_along_best_axis_1e-16_ohm_m2": 20.7, "resistivity_times_mean_free_path_along_worst_axis_1e-16_ohm_m2": 26.4}, "ground_state": {"method": "r²SCAN", "program": "dft", "energy_above_hull_meV_per_atom": 45, "magnetic_order": "none"}, "notes_on_the_results": {"notes": ["The plasma frequency is 2.79 eV in the ab plane and 2.35 along c, with a root mean square of 2.65. On their own k-mesh, these sums have 0.40 states per eV and atom at the Fermi level.", "The resistivity times λ is 20.7 × 10⁻¹⁶ Ω m² in the ab plane and 26.4 along c, with a harmonic mean of 22.3.", "The remaining notes are on the crystal's structure and ground state.", "The crystal lies 45 meV per atom above another structure of this formula, one from the Materials Project in space group Pnma."]}, "run_times": {"this_property": ["r²SCAN single point with band energies, 4 runs (6 atoms, 576 k-points): from 18 s (bands at 105 k-points) to 25 s (bands at 320 k-points) on 4 vCPUs (Intel Xeon), summing to 90 s.", "r²SCAN single point with band energies (6 atoms, 576 k-points, bands at 581 k-points): 11 s on 16 vCPUs (Intel Xeon).", "BoltzTraP2, band interpolation and Boltzmann transport, 3 runs (6 atoms, 4 bands): from 3 s (250 irreducible k-points) to 5 s (581 irreducible k-points) on 4 vCPUs (AMD EPYC), summing to 12 s.", "Together these used 9.7 vCPU-minutes."]}}